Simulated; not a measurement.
{"formula": "NaFe(SeO4)2", "space_group": "C2/m", "property": "lattice thermal conductivity", "of": {"temperature_K": 600}, "method": {"name": "the phonons' Boltzmann equation with three-phonon, four-phonon and isotope scattering but none by spins, and wave-like tunnelling between branches, on forces from r²SCAN+U", "program": "The DFT code, phono3py 4.13 and FourPhonon 1.3, with our own scripts for the force constants", "known_error": "In our tests near 300 K, some in PBEsol, crystals that were too anharmonic for this method or had imaginary modes came out at 0.3 to 4 times the measured value."}, "notes": ["An element's sites are numbered in the order in which the structure lists them.", "Wavevectors q are in the reciprocal axes of the conventional cell.", "The remaining notes are on the crystal's structure and ground state.", "In our tests on oxides, the gap in r²SCAN with a U missed measured ones by 0.5 eV on average, and was about as often too wide as too narrow.", "r²SCAN+U can choose the wrong magnetic order, or give one to a crystal that really has none."], "caution": "Some of these results are doubtful; see the notes after them.", "structure": {"cell": {"a": 8.241, "b": 5.465, "c": 7.124, "beta": 91.63}, "sites": [["Na", "2a", 0, 0, 0], ["Fe", "2c", 0, 0, 0.5], ["Se", "4i", 0.3626, 0, 0.7251], ["O", "4i", 0.2374, 0, 0.54], ["O", "4i", 0.2804, 0, 0.9266], ["O", "8j", 0.0194, 0.2538, 0.2925]], "relaxed_in": "r²SCAN+U (U = 2.5 eV on Fe)", "starting_structure": "a measured one from the Crystallography Open Database"}, "values": {"conductivity_W_per_m_K": null}, "ground_state": {"method": "r²SCAN+U", "program": "dft", "energy_above_hull_meV_per_atom": 0, "magnetic_order": "antiferromagnetic"}, "notes_on_the_results": {"notes": ["The conductivity isn't settled, since at 600 K the calculated widths of its phonons are on average 10.9% of their frequencies, and we trust this perturbation theory only up to 8%. Without four-phonon scattering, whose calculated rates are unsure once they are so high, the mean width would be 6.3%. The fitted force constants give no imaginary phonon.", "The solution itself came to 1.16 W/(m K), as a mean over directions. That and the figures below may be far off, and count as no values. In our tests, crystals that were too anharmonic mostly came out at 0.4 to 0.9 times their measured conductivities, but CuI at 4 times. The force constants were fitted to the forces in 58 randomly displaced supercells, with Born charges found by perturbation theory with PBEsol+U, on the crystal as relaxed in that, with a U of 3.5 eV on Fe.", "By direction, the solution came to 1.06 W/(m K) along a, 1.60 along b and 0.83 along c, and its principal values are 0.78, 1.11 and 1.60. The lowest lies 22° from the normal to a and b.", "The forces are those of the antiferromagnetic state that was calculated, at 0 K. Its spins then have less symmetry than the crystal, so the fit averages the force constants over their domains, and misses the harmonic forces by 0.5%. Heat that the spins carry is left out, and so is their scattering of phonons. That scattering would lower the lattice's part, above all where the spins are disordered. In our test at 300 K, MnF₂, MnO and MnTe, and NiO and Fe₂O₃ with a U, came out at 0.7 to 1.4 times their measured conductivities, but Cr₂O₃ at 3.4 times.", "The heat capacity is 2.81 MJ/(m³ K). In displacements as large as classical thermal motion's, the cubic forces are 22% of the harmonic ones. The strongest bonds set that figure, which says little of a loosely held atom. Over all the modes, most of which carry little heat, the phonons' widths are on average 10.9% of their frequencies, and would be 6.3% without four-phonon scattering. Four-phonon collisions make 36% of the scattering of those that carry the heat.", "Half of the heat is carried by phonons below 64 cm⁻¹, and nine tenths below 354, in a spectrum that reaches 989 and whose widest gap runs from 520 to 771. Half is carried by free paths of over 1.9 nm, in modes that hold 1.9% of the heat capacity. Half is carried by phonons that are faster than 2.4 km/s, and half by those that live longer than 0.85 ps. These medians follow whichever modes still carry the heat, so more scattering can raise them. Those figures are of the mean over directions. In the worst one, half of the heat is carried by modes that hold 1.5% of the heat capacity, and the carriers' velocities have a median component that way of 1.3 km/s, and their lifetimes a median of 0.72 ps. In the best, those are 1.1%, 2.3 km/s and 0.81 ps.", "By frequency, in steps of 50 cm⁻¹ from zero, the shares of the heat are 33, 36, 10, 5, 3, 2, 2, 2, 2 and 2%, with 5% above 500. By branch, counted from the lowest at each wavevector, the first 6 carry 20, 20, 25, 5, 2 and 2%, and the other 30 together 26%.", "These are the 8 modes with the largest shares of the heat on this mesh of 630 wavevectors, each with its number of equivalent wavevectors, its frequency, speed and lifetime, and their joint share: branch 3 at q = (0, 1/9, 0), ×2, 44 cm⁻¹, 6.2 km/s, 4.8 ps, 4.2%; branch 3 at q = (1/5, 0, 0), ×2, 36 cm⁻¹, 4.6 km/s, 6.3 ps, 3.8%; branch 3 at q = (1/5, 1/9, 0), ×4, 57 cm⁻¹, 5.7 km/s, 2.2 ps, 3.2%; branch 1 at q = (0, 1/9, 0), ×2, 18 cm⁻¹, 2.7 km/s, 12 ps, 2.0%; branch 3 at q = (0, 1/9, 1/7), ×4, 51 cm⁻¹, 5.6 km/s, 1.4 ps, 1.8%; branch 2 at q = (1/5, 0, 0), ×2, 24 cm⁻¹, 2.8 km/s, 6.6 ps, 1.5%; branch 3 at q = (1/5, 1/9, −1/7), ×4, 64 cm⁻¹, 4.9 km/s, 1.2 ps, 1.1%; branch 3 at q = (1/5, 1/9, 1/7), ×4, 55 cm⁻¹, 5.0 km/s, 1.2 ps, 1.1%. The modes nearest Γ also stand for the longer waves that the mesh misses, so their shares, and those of the lowest frequencies, depend on the mesh. The four-phonon rates are sampled at random, so the lifetime and share of a mode that is scattered mostly that way can be far off.", "It would be 46% higher without four-phonon scattering, the same with one isotope of each element, and 1% lower by relaxation times, which treat every collision as resisting the flow. Tunnelling between modes gives 47% of it, or 0.55 W/(m K), which is left out of the shares of the heat above. Our own correction for the longest sound waves, which phono3py's mesh samples poorly, gives 6% of the conductivity. In grains of 100 nm, whose walls scatter every phonon, it is 1.12 W/(m K), or 97% as much. That includes 0.55 W/(m K) of tunnelling, which was calculated again with the walls' scattering added to the modes' widths. Of the heat in those grains, tunnelling aside, half is carried below 68 cm⁻¹ and nine tenths below 364, and the lowest three branches carry 63%. With tunnelling, the conductivity within such a grain is 1.02 W/(m K) along a, 1.54 along b and 0.82 along c. Tunnelling isn't calculated again for the mean values without four-phonon scattering and with one isotope of each element, but is held at 0.55 W/(m K).", "By the fitted force constants, the lowest optical mode at Γ is 83 cm⁻¹, moving the atoms mostly along b, with 52% of its kinetic energy on O (27% on O2 and 23% on O3) and 47% on Na; and the lowest mode of the waves that double the cell, at q = (1, 0, 1/2), is 39 cm⁻¹, with 55% of its kinetic energy on O (45% on O3), 33% on Na and 12% on Se. Under 40 cm⁻¹ the fit can be off by tens of cm⁻¹, and can hide a weak instability. A mode can be low because its atoms are heavy, so these shares needn't show which atom is held most loosely.", "At 600 K its phonons are strongly damped. Heat then also shifts their frequencies, which is left out, and can change the value by a third or more.", "A separate calculation of its harmonic spectrum, by frozen waves, found no imaginary mode at its own wavevectors."]}, "run_times": {"this_property": ["Drawing of randomly displaced supercells: 3 s on 4 vCPUs (AMD EPYC).", "r²SCAN+U single point, 62 runs (spin-polarised): from 15 s (72 atoms, 3 k-points) to 59 s (120 atoms, 6 k-points) on 16 vCPUs (AMD EPYC), summing to 28 min.", "PBEsol+U single point (24 atoms, 32 k-points, spin-polarised): 26 s on 4 vCPUs (AMD EPYC).", "PBEsol+U single point (24 atoms, 120 k-points, spin-polarised): 32 s on 16 vCPUs (AMD EPYC).", "PBEsol+U relaxation (24 atoms, 32 k-points, spin-polarised, 7 steps): 25 s on 16 vCPUs (AMD EPYC).", "PBEsol+U single point with band energies, 2 runs (24 atoms, 120 k-points, spin-polarised): 36 s (bands at 67 k-points) and 49 s (bands at 130 k-points) on 16 vCPUs (AMD EPYC).", "PBEsol+U DFPT permittivity and Born charges with their ground state (24 atoms, 48 k-points, further k-points of its own for the field's response, spin-polarised): 94 s on 16 vCPUs (AMD EPYC).", "phono3py and FourPhonon, phonon Boltzmann transport with three-phonon scattering and randomly sampled four-phonon processes, after a fit of force constants to given forces (12 atoms, 630 three-phonon q-points): 6.0 min on 16 vCPUs (AMD EPYC).", "Together these used 10 vCPU-hours."]}}